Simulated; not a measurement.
{"series": "B in place of the Si on the dangling bonds in a stack of Al₂O₃ on Si(001)", "what_changes": "the site", "about": "These values are gathered from the members' own records, and the series may have further members that aren't given here. A pair of members is compared in the methods that have both. The methods disagree on it if two put it in opposite orders, each by more than any stated margin, and it's otherwise too close to tell if one is within that margin. Signs are counted likewise. A percentage is null where the mean size is within the margin. Agreement between methods doesn't show that they're right.", "quantities": [{"quantity": "the energy that passivation takes up, in eV, with atoms exchanged with their elements and the Fermi level at mid-gap in Si", "methods_and_checks": ["Plane-wave PAW DFT, with waves that fade out about a cutoff of 510 eV and end at 561, the one k-point (¼, ¼, ¼) and 0.01 eV of Gaussian smearing. The meta-GGA r²SCAN and the screened hybrid HSE06 each relaxed all the atoms, at a fixed lattice. The learned potential PET-MAD proposed the forms. Each defect is in its lowest held charge, and a group such as OH is whole unless a note says otherwise. A layer's band edges are calculated apart, in the same functional on a k-mesh, and lined up by the potential at its inner atoms. They are the bulk material's, and lack a thin layer's confinement, though a monolayer's are those of the lone sheet. A crystal's have r²SCAN's shift from spin–orbit coupling, which nothing else has, and a glass's lie in the tails of its bands. Against 10 measured activation energies of H₂'s reaction with dangling bonds and of the H's loss, with zero-point terms, HSE06 was 0.35 eV off on average (16% of their size). That missed our marks, but beat predicting no change between like cases. The others' mean misses were: HISS 0.36 eV (17%), r²SCAN 0.39 eV (18%). At the Si and Ge of a channel, its barriers counted from H₂ in the gas were on average 0.33 eV too low (21%), and its energies to free an H atom 0.48 eV too high (18%). Some of the measured barriers count from H₂ dissolved in the oxide, which could move that first error by 0.1 eV (6%) either way. Those are all in Si, SiGe, SiC or SiO₂, and no other material's, passivant's or step's energy was checked. r²SCAN's anharmonic X–H stretches were on average 2.6% from 12 measured ones, some of them on free surfaces. That failed our check, as it did no better between like cases than predicting no change. Against 10 measured levels of dangling bonds at Si and SiC under SiO₂, HSE06 was 0.58 eV off on average (28% of the gap). That failed our check, as it did no better between like cases than predicting no change. On Si its +1/0 levels were on average 0.31 eV too low (28%), and its 0/−1 levels 0.13 eV too high (12%). Against 46 measured levels of main-group defects in bulk crystals, placed in the middle of such stacks' channels, HSE06 gave a value for 43, and was 0.13 eV off on average (7% of the gap). That missed our marks, but beat predicting no change between like cases. Against 24 measured levels of transition metals placed likewise, HSE06 was 0.18 eV off on average (13% of the gap). That passed our check. Against 9 measured levels in insulators, which are less surely assigned, HSE06 gave a value for 7, and was 0.54 eV off on average (8% of the insulator's calculated gap), mostly too low. That missed our marks, but beat predicting no change between like cases. Against 36 measured valence offsets at insulators, HSE06 was 0.73 eV off on average (36% of their size), mostly too low. That missed our marks, but beat predicting no change between like cases. HSE06's isotropic hyperfine couplings were a median of 22% from 9 measured ones. That missed our marks, but beat predicting no change between like cases. For Al₂O₃ on Si(001), the HSE06 barrier for holes from Si into amorphous Al₂O₃, as a mean over its interfaces, is 0.44 eV (14%) under the median of 4 laboratories' measurements, which span 0.8 eV. For Al₂O₃ on Si(001), the HSE06 barrier for electrons from the valence edge of Si into amorphous Al₂O₃, as a mean over its interfaces, is 0.74 eV (22%) under the median of 2 laboratories' measurements. On Al₂O₃ on Si(001): The disorder of so small a cell leaves a built-in field of about 0.7 V/nm in the film, in HSE06, which shifts its levels with depth."], "members": [{"member": "a dangling bond on Si, backed by three Si, at H108, 0.9 Å into the Si from interface 1, the upper (001) face of Si under Al₂O₃", "HSE06": 0.32, "HISS": 0.37, "r²SCAN": 0.31}, {"member": "a dangling bond on Si, backed by two Si and one O, at H114, 0.6 Å into the Si from interface 1, the upper (001) face of Si under Al₂O₃", "note": "At mid-gap HSE06 has the charge +1 when bare, and 0 with the passivant.", "HSE06": -0.22, "HISS": -0.15, "r²SCAN": -0.17}, {"member": "a dangling bond on Si, backed by two Si and one O, at H120, 0.6 Å into the Si from interface 2, the lower (001) face of Si under Al₂O₃", "note": "At mid-gap HSE06 has the charge −1 when bare, and 0 with the passivant. Bare: In charge 0 the atoms ended in different forms in HSE06 and r²SCAN, so part of their difference is one of structure. With the passivant: In HSE06 the search found a lower electronic state for charge −2, whose energy is given without a relaxation of its own. With the passivant: In r²SCAN the search found a lower electronic state for charge −2, whose energy is given without a relaxation of its own.", "HSE06": -0.23, "HISS": -0.22, "r²SCAN": -0.08}], "agreement": {"margin": 0.05, "all methods": {"on_each_member's_sign": {"agree": 3, "disagree": 0}, "on_each_pair's_order": {"agree": 2, "disagree": 1}}, "HISS against HSE06": {"on_each_member's_sign": {"agree": 3, "disagree": 0}, "on_each_pair's_order": {"agree": 2, "disagree": 0, "too_close_to_tell": 1}, "mean_difference": 0.0433, "mean_absolute_difference_as_percent_of_the_mean_size": 16.9, "mean_absolute_difference_in_changes_between_members_as_percent_of_their_mean_size": 10.9}, "r²SCAN against HSE06": {"on_each_member's_sign": {"agree": 3, "disagree": 0}, "on_each_pair's_order": {"agree": 2, "disagree": 0, "too_close_to_tell": 1}, "mean_difference": 0.0633, "mean_absolute_difference_as_percent_of_the_mean_size": 27.3, "mean_absolute_difference_in_changes_between_members_as_percent_of_their_mean_size": 29.1}}}, {"quantity": "the level 0/−1 with the passivant, in eV over the valence edge of Si", "methods_and_checks": ["Plane-wave PAW DFT, with waves that fade out about a cutoff of 510 eV and end at 561, the one k-point (¼, ¼, ¼) and 0.01 eV of Gaussian smearing. The meta-GGA r²SCAN and the screened hybrid HSE06 each relaxed all the atoms, at a fixed lattice. The learned potential PET-MAD proposed the forms. Each defect is in its lowest held charge, and a group such as OH is whole unless a note says otherwise. A layer's band edges are calculated apart, in the same functional on a k-mesh, and lined up by the potential at its inner atoms. They are the bulk material's, and lack a thin layer's confinement, though a monolayer's are those of the lone sheet. A crystal's have r²SCAN's shift from spin–orbit coupling, which nothing else has, and a glass's lie in the tails of its bands. Against 10 measured activation energies of H₂'s reaction with dangling bonds and of the H's loss, with zero-point terms, HSE06 was 0.35 eV off on average (16% of their size). That missed our marks, but beat predicting no change between like cases. The others' mean misses were: HISS 0.36 eV (17%), r²SCAN 0.39 eV (18%). At the Si and Ge of a channel, its barriers counted from H₂ in the gas were on average 0.33 eV too low (21%), and its energies to free an H atom 0.48 eV too high (18%). Some of the measured barriers count from H₂ dissolved in the oxide, which could move that first error by 0.1 eV (6%) either way. Those are all in Si, SiGe, SiC or SiO₂, and no other material's, passivant's or step's energy was checked. r²SCAN's anharmonic X–H stretches were on average 2.6% from 12 measured ones, some of them on free surfaces. That failed our check, as it did no better between like cases than predicting no change. Against 10 measured levels of dangling bonds at Si and SiC under SiO₂, HSE06 was 0.58 eV off on average (28% of the gap). That failed our check, as it did no better between like cases than predicting no change. On Si its +1/0 levels were on average 0.31 eV too low (28%), and its 0/−1 levels 0.13 eV too high (12%). Against 46 measured levels of main-group defects in bulk crystals, placed in the middle of such stacks' channels, HSE06 gave a value for 43, and was 0.13 eV off on average (7% of the gap). That missed our marks, but beat predicting no change between like cases. Against 24 measured levels of transition metals placed likewise, HSE06 was 0.18 eV off on average (13% of the gap). That passed our check. Against 9 measured levels in insulators, which are less surely assigned, HSE06 gave a value for 7, and was 0.54 eV off on average (8% of the insulator's calculated gap), mostly too low. That missed our marks, but beat predicting no change between like cases. Against 36 measured valence offsets at insulators, HSE06 was 0.73 eV off on average (36% of their size), mostly too low. That missed our marks, but beat predicting no change between like cases. HSE06's isotropic hyperfine couplings were a median of 22% from 9 measured ones. That missed our marks, but beat predicting no change between like cases. For Al₂O₃ on Si(001), the HSE06 barrier for holes from Si into amorphous Al₂O₃, as a mean over its interfaces, is 0.44 eV (14%) under the median of 4 laboratories' measurements, which span 0.8 eV. For Al₂O₃ on Si(001), the HSE06 barrier for electrons from the valence edge of Si into amorphous Al₂O₃, as a mean over its interfaces, is 0.74 eV (22%) under the median of 2 laboratories' measurements. On Al₂O₃ on Si(001): The disorder of so small a cell leaves a built-in field of about 0.7 V/nm in the film, in HSE06, which shifts its levels with depth."], "members": [{"member": "a dangling bond on Si, backed by three Si, at H108, 0.9 Å into the Si from interface 1, the upper (001) face of Si under Al₂O₃", "HSE06": 0.84, "HISS": 1.11, "TASK": 0.7, "r²SCAN": 0.53}, {"member": "a dangling bond on Si, backed by two Si and one O, at H120, 0.6 Å into the Si from interface 2, the lower (001) face of Si under Al₂O₃", "note": "Bare: In charge 0 the atoms ended in different forms in HSE06 and r²SCAN, so part of their difference is one of structure. With the passivant: In HSE06 the search found a lower electronic state for charge −2, whose energy is given without a relaxation of its own. With the passivant: In r²SCAN the search found a lower electronic state for charge −2, whose energy is given without a relaxation of its own.", "r²SCAN": 1.15}]}, {"quantity": "the level −1/−2 with the passivant, in eV over the valence edge of Si", "methods_and_checks": ["Plane-wave PAW DFT, with waves that fade out about a cutoff of 510 eV and end at 561, the one k-point (¼, ¼, ¼) and 0.01 eV of Gaussian smearing. The meta-GGA r²SCAN and the screened hybrid HSE06 each relaxed all the atoms, at a fixed lattice. The learned potential PET-MAD proposed the forms. Each defect is in its lowest held charge, and a group such as OH is whole unless a note says otherwise. A layer's band edges are calculated apart, in the same functional on a k-mesh, and lined up by the potential at its inner atoms. They are the bulk material's, and lack a thin layer's confinement, though a monolayer's are those of the lone sheet. A crystal's have r²SCAN's shift from spin–orbit coupling, which nothing else has, and a glass's lie in the tails of its bands. Against 10 measured activation energies of H₂'s reaction with dangling bonds and of the H's loss, with zero-point terms, HSE06 was 0.35 eV off on average (16% of their size). That missed our marks, but beat predicting no change between like cases. The others' mean misses were: HISS 0.36 eV (17%), r²SCAN 0.39 eV (18%). At the Si and Ge of a channel, its barriers counted from H₂ in the gas were on average 0.33 eV too low (21%), and its energies to free an H atom 0.48 eV too high (18%). Some of the measured barriers count from H₂ dissolved in the oxide, which could move that first error by 0.1 eV (6%) either way. Those are all in Si, SiGe, SiC or SiO₂, and no other material's, passivant's or step's energy was checked. r²SCAN's anharmonic X–H stretches were on average 2.6% from 12 measured ones, some of them on free surfaces. That failed our check, as it did no better between like cases than predicting no change. Against 10 measured levels of dangling bonds at Si and SiC under SiO₂, HSE06 was 0.58 eV off on average (28% of the gap). That failed our check, as it did no better between like cases than predicting no change. On Si its +1/0 levels were on average 0.31 eV too low (28%), and its 0/−1 levels 0.13 eV too high (12%). Against 46 measured levels of main-group defects in bulk crystals, placed in the middle of such stacks' channels, HSE06 gave a value for 43, and was 0.13 eV off on average (7% of the gap). That missed our marks, but beat predicting no change between like cases. Against 24 measured levels of transition metals placed likewise, HSE06 was 0.18 eV off on average (13% of the gap). That passed our check. Against 9 measured levels in insulators, which are less surely assigned, HSE06 gave a value for 7, and was 0.54 eV off on average (8% of the insulator's calculated gap), mostly too low. That missed our marks, but beat predicting no change between like cases. Against 36 measured valence offsets at insulators, HSE06 was 0.73 eV off on average (36% of their size), mostly too low. That missed our marks, but beat predicting no change between like cases. HSE06's isotropic hyperfine couplings were a median of 22% from 9 measured ones. That missed our marks, but beat predicting no change between like cases. For Al₂O₃ on Si(001), the HSE06 barrier for holes from Si into amorphous Al₂O₃, as a mean over its interfaces, is 0.44 eV (14%) under the median of 4 laboratories' measurements, which span 0.8 eV. For Al₂O₃ on Si(001), the HSE06 barrier for electrons from the valence edge of Si into amorphous Al₂O₃, as a mean over its interfaces, is 0.74 eV (22%) under the median of 2 laboratories' measurements. On Al₂O₃ on Si(001): The disorder of so small a cell leaves a built-in field of about 0.7 V/nm in the film, in HSE06, which shifts its levels with depth."], "members": [{"member": "a dangling bond on Si, backed by three Si, at H108, 0.9 Å into the Si from interface 1, the upper (001) face of Si under Al₂O₃", "HSE06": 1.48, "HISS": 1.9, "TASK": 1.37, "r²SCAN": 1.22}, {"member": "a dangling bond on Si, backed by two Si and one O, at H120, 0.6 Å into the Si from interface 2, the lower (001) face of Si under Al₂O₃", "note": "Bare: In charge 0 the atoms ended in different forms in HSE06 and r²SCAN, so part of their difference is one of structure. With the passivant: In HSE06 the search found a lower electronic state for charge −2, whose energy is given without a relaxation of its own. With the passivant: In r²SCAN the search found a lower electronic state for charge −2, whose energy is given without a relaxation of its own."}]}]}